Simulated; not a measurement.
{"title": "Zn in place of Al, by its depth in AlAs(001)-c(4×4)β", "sort": "surface segregation", "process": "epitaxy on AlAs from the vapour, or its doping, pretreatment or contamination", "equation": "Zn (deep) + Al (shallow) → Zn (shallow) + Al (deep)", "surface": "AlAs(001)-c(4×4)β: blocks of three As dimers on a whole layer of As. It is clean.", "series": [{"series": "surface segregation, as the crystal changes (dopant: Zn; its sublattice: cation sites; face: (001)-c(4×4)β; cover: none)", "what_changes": "the crystal", "here": "AlAs"}, {"series": "surface segregation, as the face changes (dopant: Zn; its sublattice: cation sites; crystal: AlAs; cover: none)", "what_changes": "the face", "here": "(001)-c(4×4)β"}, {"series": "surface segregation, as the dopant changes (its sublattice: cation sites; crystal: AlAs; face: (001)-c(4×4)β; cover: none)", "what_changes": "the dopant", "here": "Zn"}], "method": {"slab": "The slab has 14 atomic layers, and was built at the bulk's r²SCAN+rVV10 lattice constants. Its lowest two layers are held, as is the underside's ending of H on three dangling bonds in four. The top's reconstruction and cover were chosen, and weren't tested against others. The dopant was relaxed from the lattice's sites. No other form, such as an interstitial, was searched for. For this record DFT relaxed all but the 28 held atoms of the slab's 122 (Al₄₇ZnAs₆₂H₁₂), in a periodic cell of 11.33 by 11.33 Å at 90° (1.28 nm²) that is 32.5 Å high.", "dft": "Plane-wave PAW DFT in our DFT code, with a cutoff of 510 eV (around which the plane waves fade out), a 2×2 mesh of k-points shifted from Γ by 0.5 and 0.5 of a step, Gaussian smearing of 0.02 eV and a dipole correction. Structures were converged on r²SCAN+rVV10's own forces, to 0.03 eV/Å unless a doubt says otherwise, by our optimiser, in which a learned potential only chooses the next point. Each energy is then a single point with a search for lower electronic states, magnetic ones included. The values in HSE06-D3(BJ), rev-vdW-DF2 and RPBE are such single points on r²SCAN+rVV10's structures, and not those methods' own minima or saddles. RPBE has no dispersion term, so can put a state that dispersion binds, as it does a large adsorbed molecule, far too high.", "search": "Each slab was relaxed by DFT from the built lattice, with no search for rebuilt forms, so a lower form may exist."}, "known_errors": ["This sort of step missed our check against measurements. Against 6 measured segregation enthalpies on Si(001) and Ge(001), r²SCAN+rVV10 was off by 0.29 eV on average (53% of their mean size), and too low in 4. On the same structures the error was 0.30 eV (53%) in HSE06-D3(BJ), 0.26 eV (47%) in rev-vdW-DF2, 0.28 eV (51%) in RPBE. Of 9 differences over 0.3 eV between those cases, r²SCAN+rVV10 had the right sign in 8, and was off by 0.39 eV (72%) on average. The references are all one laboratory's, from growth that may not have reached equilibrium, and no compound was checked.", "On our structures, mostly of non-metals, VASP's single points repeated 133 of r²SCAN+rVV10's barriers to 0.008 eV on average (1% of their mean size), and 159 reaction energies to 0.012 eV (1%). A finer k-mesh moved such values by under 0.01 eV on average (under 1%), and by 0.17 eV at most.", "Segregation energies can depend more on the k-mesh than that average, where the dopant gives a carrier. A dopant can also give its carrier to the surface's own states, and its energy then needn't have levelled off by the deep reference's layer.", "Energies are electronic ones, extrapolated to no smearing, with no zero-point, thermal or entropy terms and no spin–orbit coupling. They hold for this slab and coverage, and the slab's size wasn't varied for this case."], "doubts": ["Some of these results are doubtful; see the notes after them."], "values": [{"quantity": "segregation energy to the third atomic layer", "definition": "The neutral slab's energy with the Zn atom there, less that with it in the ninth atomic layer, so it's negative where the shallower site is favoured. There is one Zn atom to 128 Å² of the face, so neither state is the dilute bulk's. Where a layer has several such sites, the lowest counts. A state whose carrier was spread out was also relaxed from the structure and moments of one in which it's trapped.", "eV": {"r²SCAN+rVV10": -0.47, "HSE06-D3(BJ)": -0.68, "rev-vdW-DF2": -0.3, "RPBE": -0.37}, "agreement": "The slab's 3 methods with dispersion agree on the sign, and span 0.38 eV, or 81% of r²SCAN+rVV10's value. RPBE, without dispersion, has the same sign as r²SCAN+rVV10."}, {"quantity": "segregation energy to the fifth atomic layer", "definition": "As for the value before, at this site.", "eV": {"r²SCAN+rVV10": -0.12, "HSE06-D3(BJ)": -0.16, "rev-vdW-DF2": -0.08, "RPBE": -0.07}, "agreement": "The slab's 3 methods with dispersion agree on the sign, and span 0.08 eV, or 67% of r²SCAN+rVV10's value. RPBE, without dispersion, has the same sign as r²SCAN+rVV10."}, {"quantity": "segregation energy to the seventh atomic layer", "definition": "As for the value before, at this site.", "eV": {"r²SCAN+rVV10": 0.0, "HSE06-D3(BJ)": -0.02, "rev-vdW-DF2": 0.01, "RPBE": 0.02}, "agreement": "The slab's 3 methods with dispersion lie on both sides of zero, and span 0.03 eV."}], "notes": ["HSE06-D3(BJ)'s values are less sure, since the program warned of the state “Zn in the fifth atomic layer”, the state “Zn in the seventh atomic layer” and the state “Zn in the ninth atomic layer” (gap may close, excitonic instability, small band overlap)."], "states": {"about": "All of these are r²SCAN+rVV10's, unless a key names another method. An atom's number is its place in the cell, and a bonded neighbour is any atom within about 1.3 times the sum of the covalent radii, which at a saddle can be a mere contact. Bader's charges are left out where their basins were doubtful, and on a slab with covalent bonds between like atoms, where their signs can mislead. Löwdin's are on another scale, and are too positive by the electrons that their orbitals miss, as their mean shows. Atoms' moments are Hirshfeld's. A slab's gap and edges are those of the whole thin slab at its k-points, surface states and underside included, so they aren't the material's own. Those points omit Γ, so they can overstate even the slab's gap, and serve only to compare states. The dipole is the whole cell's, and is positive where its positive end is on top.", "each": [{"state": "Zn in the third atomic layer", "formula": "Al₄₇ZnAs₆₂H₁₂", "forms_relaxed_by_dft": 3, "bonded_neighbours_Å": {"Zn18": "As24 2.44, As25 2.45, As7 2.48, As10 2.49"}, "loewdin_charges_e": {"Zn18": 1.25, "mean of all atoms": 0.03}, "moments_muB": {"cell": 1.0, "As7": 0.59}, "gap_eV": {"r²SCAN+rVV10": 0.41, "HSE06-D3(BJ)": 0.84}, "band_edges_from_the_vacuum_eV": {"r²SCAN+rVV10": {"highest_filled": -5.23, "lowest_empty": -4.82}, "HSE06-D3(BJ)": {"highest_filled": -5.45, "lowest_empty": -4.61}}, "dipole_e_Å": -0.28, "positions_Å": "As7 4.37 1.06 23.90; As10 7.13 4.35 23.85; Zn18 5.65 2.77 22.63; As24 7.04 1.37 21.20; As25 4.17 4.19 21.29"}, {"state": "Zn in the fifth atomic layer", "formula": "Al₄₇ZnAs₆₂H₁₂", "forms_relaxed_by_dft": 4, "bonded_neighbours_Å": {"Zn36": "As42 2.44, As43 2.44, As28 2.46, As25 2.47"}, "loewdin_charges_e": {"Zn36": 1.26, "mean of all atoms": 0.03}, "moments_muB": {"cell": 0.39}, "gap_eV": {"r²SCAN+rVV10": 0.0, "HSE06-D3(BJ)": 0.01}, "dipole_e_Å": -0.45, "positions_Å": "As25 4.17 4.17 21.31; As28 7.03 7.03 20.88; Zn36 5.50 5.50 19.71; As42 7.02 4.18 18.33; As43 4.19 7.02 18.32"}, {"state": "Zn in the seventh atomic layer", "formula": "Al₄₇ZnAs₆₂H₁₂", "forms_relaxed_by_dft": 4, "bonded_neighbours_Å": {"Zn52": "As60 2.44, As42 2.45, As58 2.45, As44 2.46"}, "loewdin_charges_e": {"Zn52": 1.26, "mean of all atoms": 0.03}, "moments_muB": {"cell": 0.99}, "gap_eV": {"r²SCAN+rVV10": 0.0, "HSE06-D3(BJ)": 0.0}, "dipole_e_Å": -0.49, "positions_Å": "As42 7.02 4.19 18.31; As44 9.90 7.07 18.30; Zn52 8.45 5.64 16.94; As58 9.87 4.22 15.52; As60 7.05 7.04 15.50"}, {"state": "Zn in the ninth atomic layer", "formula": "Al₄₇ZnAs₆₂H₁₂", "forms_relaxed_by_dft": 4, "bonded_neighbours_Å": {"Zn66": "As74 2.45, As56 2.45, As58 2.45, As72 2.45"}, "loewdin_charges_e": {"Zn66": 1.26, "mean of all atoms": 0.03}, "moments_muB": {"cell": 0.98, "As110": 0.11}, "gap_eV": {"r²SCAN+rVV10": 0.0, "HSE06-D3(BJ)": 0.0}, "dipole_e_Å": -0.53, "positions_Å": "As56 7.06 1.39 15.45; As58 9.87 4.22 15.51; Zn66 8.49 2.81 14.07; As72 9.89 1.40 12.64; As74 7.05 4.20 12.67"}]}, "notes_on_the_results": {"doubts": ["In the deep reference the dopant's carrier is spread out, while with the dopant in some shallower sites it's trapped on one other atom. Those values include that trapping, which a hybrid tends to favour.", "In at least one state a carrier lies partly on the slab's held underside, so the energies may differ from a thick crystal's."]}, "run_times": ["r²SCAN+rVV10 relaxation in our DFT code, with the learned potential PET-MAD choosing the steps, 15 runs (122 atoms): 383 to 2,615 s each on 16 vCPUs (AMD EPYC, Intel Xeon).", "r²SCAN+rVV10 single point in our DFT code, with a search for lower electronic states, 15 runs (122 atoms): 336 to 2,339 s each on 16 vCPUs (AMD EPYC, AMD EPYC 9755, Intel Xeon, Intel Xeon 6975P-C, Intel Xeon Platinum 8488C).", "rev-vdW-DF2 single point in our DFT code, with a search for lower electronic states, 4 runs (122 atoms): 183 to 1,052 s each on 16 vCPUs (AMD EPYC, AMD EPYC 9755, Intel Xeon).", "RPBE single point in our DFT code, with a search for lower electronic states, 4 runs (122 atoms): 379 to 1,604 s each on 16 vCPUs (AMD EPYC, Intel Xeon).", "HSE06-D3(BJ) single point in our DFT code, with a search for lower electronic states, 4 runs (122 atoms): 33 to 51 s each on one H100."]}